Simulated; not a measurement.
{"formula": "SrLa5In6", "space_group": "Immm", "property": "Bader charges", "method": {"name": "r²SCAN, with Bader's analysis of the density", "program": "our DFT code", "known_error": "In our tests on over 100 crystals, our DFT code's and VASP's mean charges of an element differed by 0.01 e in the median, and by about 0.3 e at most, in perchlorates, where our DFT code's match a calculation with all the electrons."}, "notes": ["A Bader charge is not an oxidation state: in a salt it's usually smaller, and in an alloy it also counts how the atoms share the space.", "Our own script averages the atoms' charges, and gives any maximum of the density on a bond between two like atoms of a non-metal or metalloid to those atoms.", "Electrons between the atoms, as in an electride, count as an atom's unless the density has a maximum there."], "values": {"mean_charges_e": {"Sr": 1.26, "La": 1.2, "In": -1.21}, "mean_basin_volumes_Å3": {"Sr": 20.8, "La": 26.7, "In": 37.0}}, "structure": {"cell": {"a": 5.615, "b": 7.919, "c": 16.922}, "sites": [["Sr", "2a", 0, 0, 0], ["La", "2d", 0.5, 0, 0.5], ["La", "4i", 0, 0, 0.3289], ["La", "4j", 0.5, 0, 0.1593], ["In", "4h", 0, 0.2392, 0.5], ["In", "8l", 0, 0.2552, 0.1677]], "relaxed_in": "r²SCAN", "starting_structure": "a calculated one from the Alexandria database"}, "ground_state": {"method": "r²SCAN", "program": "our DFT code", "energy_above_hull_meV_per_atom": 27, "magnetic_order": "none"}, "run_times": {"this_property": ["Our DFT code, r²SCAN single point with Bader charges (12 atoms, 243 k-points): 18 s on 16 vCPUs (AMD EPYC)."]}}